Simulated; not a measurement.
{"property": "core-level binding energies and their shifts (XPS)", "surface": "Si₀.₅Ge₀.₅(100), with OH on each dimer's Si and H on its Ge, on alternate sides of the row", "species": "What this step leaves on the surface.", "step": "First ligand exchange, on Si₀.₅Ge₀.₅(100), with OH on each dimer's Si and H on its Ge, on alternate sides of the row: InMe₃ binds at O–H and loses Me as CH₄", "equation": "O–H* + InMe₃ → O–InMe₂* + CH₄", "notation": "A star marks what is bound to the surface. Me is methyl.", "molecules": ["InMe₃, trimethylindium (TMIn)", "CH₄, methane"], "structure_from": "r²SCAN+rVV10 in our DFT code relaxed it, after a search with a learned potential. In that functional the step's energy is -1.63 eV, where a negative one is downhill. That doesn't show that the step occurs, and the product may have lower forms.", "series": ["Core levels after a step on several surfaces: InMe₃ binds at X–H and loses Me as CH₄, changing the surface", "Core levels after a step on Si₀.₅Ge₀.₅(100), with OH on each dimer's Si and H on its Ge, on alternate sides of the row: MMe₃ binds at O–H and loses Me as CH₄, changing the central atom M"], "slab": "The slab was cut from the bulk crystal, with 7 atomic layers and an H-capped back. The lowest 2 layers and their H are held. The best arrangements from annealing with the learned potential PET-MAD-S were at most 0.01 eV lower in DFT. Here its cell has 28 Si, 28 Ge, 4 O, 29 H, In and 2 C in all, on 1.22 nm², which makes 0.82 of the added species per nm². The alloy is one random arrangement, with each layer half Ge and every dimer Si–Ge, whereas Ge gathers at a real face.", "definition": "A binding energy is the energy that takes one electron out of that atom's core shell, with the other electrons relaxed and the nuclei held, as in the main line of an X-ray photoelectron spectrum (XPS). It counts from the clean face's vacuum level, with the substrate's own lines held where they are on the clean face, as spectra are aligned in practice. A measured spectrum counts from the sample's Fermi level, and so lies several eV lower, so it's the distances between the lines here, the substrate's included, that compare with one. A shift is this line less the other, so that a positive one is a higher binding energy. Its initial-state part is the change in the depth of the shell's Kohn–Sham level without a hole, and its final-state part is the rest, which is negative where the hole is better screened. Satellites, multiplets and vibrations are left out.", "method": "Plane-wave PAW DFT in VASP 6.6.1, in r²SCAN, HSE06 and PBEsol, all on that one structure, with a cutoff of 450 eV, real-space projectors, Gaussian smearing of 0.05 eV, a shifted 2×2 mesh, and the Coulomb kernel cut off across the vacuum. The PAW files are Si_GW, Ge_d, O, H, In_d and C. Each energy is the difference of two self-consistent total energies, with and without the hole (ΔSCF). The hole is spherical and has no spin, and the rest of the core is frozen. The runs have no spin. The electron leaves the slab. Our own classical correction turns the thin slab, with a hole in every cell, into a thick solid with one hole. It treats the hole as a charge in a layered dielectric (after Komsa and Pasquarello, Phys. Rev. Lett. 110, 095505, 2013), whose permittivity is the slab's own answer to a field in r²SCAN. With a hole the bands' fillings are held, with few or no empty bands, so VASP's warnings of too few bands and of their order are expected. The energy is minimised until a step gains under 3 meV, or for at most 16 steps (twice, if those still gain over 30), in PBEsol from the ground state's orbitals, and then in each other functional from the last one's. That aims at the state which grows out of the ground state, though where the hole pulls an empty level down, electrons can drift into it. Ge's 3d shell is in the valence, so a hole in its 3p shell stands in for one in 3d. HSE06 took one point of that mesh, plus r²SCAN's change from there to the whole mesh. Charges are Bader's, from critic2, and count the hole's own. They're only a rough guide to a shift, since a hole makes its atom's basin swell, and the border between two atoms of one element moves easily. So a species' gain of Bader electrons overstates what the hole draws from the slab, most of all where its atom is bonded to the surface. A bond here is a distance within about 0.4 Å of the sum of two covalent radii.", "scale": "The calculation gives only differences, so each functional is made to match one measured line of each element, which no shift depends on: In 3d5/2 at 443.9 eV from the Fermi level in indium (as given by the X-Ray Data Booklet), with HSE06 made to match r²SCAN on InMe3 gas instead; C 1s at 290.84 eV in CH4 gas (as given by Wang and Chong, 2025); O 1s at 539.9 eV in H2O gas (as given by Ozaki et al., 2016); Ge 3d5/2 at 36.85 eV in GeH4 gas (our estimate from the unresolved doublet's 36.9 eV in Perry and Jolly, 1973, on a later calibration); Si 2p3/2 at 107.1 eV in SiH4 gas (our estimate from the 107.3 eV that Ozaki et al., 2016 give for Si 2p, which we take for the doublet's centre). ", "known_errors": "Our lab check was on bare and ended faces of Si, Ge, diamond and SiC, small organic molecules on Si and Ge, and bare III–V faces. r²SCAN missed 31 measured shifts between two lines of one element in one sample by 0.12 eV on average, or 25% of their mean size (HSE06 by 0.12 eV and PBEsol by 0.14 eV), and by 0.6 at most, and had the right sign in 24 of the 25 of 0.2 eV or more. It missed 6 distances between lines of unlike elements by 0.17 eV on average, or 0.06% (HSE06 by 0.16 eV and PBEsol by 0.24 eV), and by 0.3 at most. In a change of those from one species or surface to another it missed by 0.23 eV, or 25% of the changes' mean size. That met our own marks. It had no case like this one, with such a species on this sort of substrate, so these values' errors may be larger. The scale of In is set in a metallic crystal, and carries over to other materials less well. On such scales r²SCAN's binding energies of gases were off from measurements by -0.1 to +0.1 eV for Sn, -1.2 to -0.3 eV for Ti, -1.1 to -0.3 eV for Cr, +0.3 to +0.4 eV for Fe and +0.2 to +0.9 eV for Co (at most 0.3%), and no other element was tested. A distance between such a line and another element's has that error too, and shifts between like compounds should be surer. On the molecules by which we chose the PAW files, r²SCAN's shifts differed on average from those of all-electron PySCF, whose whole core relaxes, by 0.04 eV for In (2%; 3 molecules; 0.08 eV in the final-state part alone), 0.05 eV for C (1%; 10 molecules; 0.03 eV in the final-state part alone), 0.03 eV for O (2%; 8 molecules; 0.05 eV in the final-state part alone), 0.04 eV for Ge (1%; 5 molecules; 0.10 eV in the final-state part alone) and 0.18 eV for Si (7%; 6 molecules; 0.11 eV in the final-state part alone). In tests on a few insulators and semiconductors, a line moved by 0.03 eV on average and 0.16 at most with the holes twice as far apart, at the same coverage (21 holes, in PBEsol); by 0.03 eV on average and 0.10 at most with a thicker slab (9 holes, in PBEsol); by 0.01 eV on average and 0.08 at most with a finer k-mesh (15 holes, in PBEsol); by 0.03 eV on average and 0.13 at most with a cutoff of 600 eV and exact projectors (9 holes, in r²SCAN). Between our thin slabs of one compound, the distance of the substrate's own lines from each other varies by up to about 0.4 eV (0.7 in SrTiO₃). No shift of a surface species from a free molecule was checked against measurements, and such a one also has the error of the face's vacuum level. The lines are for this coverage, and include the field of the species in the other cells. In three PBEsol tests outside metals, a quarter of the coverage moved a line by 0.14 to 0.37 eV, or 14 to 27% of the species' change to the vacuum level. A line also depends on its structure: bonds 0.02 Å shorter moved one molecule's Hf 4f by 0.22 eV.", "substrate": {"about": "Its own lines are of a hole on one atom near the clean slab's middle, which is only 6 Å under its outermost atoms, moved by their initial-state shifts to the mean of that element's atoms there.", "binding_energy_eV": {"Si 2p3/2": {"r²SCAN": 103.64, "HSE06": 103.74, "PBEsol": 103.76}, "Ge 3d5/2": {"r²SCAN": 33.32, "HSE06": 33.42, "PBEsol": 33.37}}, "standard_deviation_of_those_atoms'_levels_in_r²SCAN_eV": {"Si": 0.15, "Ge": 0.1}, "electronic_permittivity_in_the_slab's_middle_in_r²SCAN": 12.3, "change_of_the_vacuum_level_from_the_clean_face's_in_r²SCAN_eV": -0.24}, "lines": [{"line": "In 3d5/2", "atom": "In1", "which_is": "In in C2H6In, bonded to 2 C, and to O of the surface", "atoms_like_it_with_itself": 1, "bond_lengths_ang": {"C": [2.13, 2.14], "surface O": [2.08]}, "height_over_the_clean_face's_outermost_heavy_atom_ang": 1.3, "binding_energy_eV": {"r²SCAN": 449.55, "HSE06": 449.58, "PBEsol": 449.46}, "shifts": [{"from": "free InMe3's In bonded to 3 C", "eV": {"r²SCAN": -0.94, "HSE06": -0.91, "PBEsol": -1.04}, "initial-state_part_in_r²SCAN_eV": 0.65, "final-state_part_in_r²SCAN_eV": -1.59}], "in_r²SCAN": {"bader_charge_without_and_with_the_hole_e": [1.34, 1.7], "species'_gain_of_bader_electrons_with_the_hole": 0.3, "correction_for_the_hole's_images_already_included_eV": 2.86}}, {"line": "C 1s", "atom": "C2", "which_is": "C in C2H6In, bonded to 3 H and In", "atoms_like_it_with_itself": 2, "bond_lengths_ang": {"H": [1.09, 1.09, 1.09], "In": [2.13]}, "height_over_the_clean_face's_outermost_heavy_atom_ang": 2.1, "binding_energy_eV": {"r²SCAN": 288.53, "HSE06": 288.58, "PBEsol": 288.6}, "shifts": [{"from": "free InMe3's C bonded to 3 H and In", "eV": {"r²SCAN": -0.82, "HSE06": -0.81, "PBEsol": -0.87}, "initial-state_part_in_r²SCAN_eV": 0.56, "final-state_part_in_r²SCAN_eV": -1.38}], "in_r²SCAN": {"bader_charge_without_and_with_the_hole_e": [-0.4, -1.21], "species'_gain_of_bader_electrons_with_the_hole": 0.17, "range_of_the_like_atoms'_initial-state_shifts_from_this_one_eV": [0.0, 0.19], "correction_for_the_hole's_images_already_included_eV": 3.08}}, {"line": "O 1s", "atom": "O3", "which_is": "surface O bonded to Si, and to In of the species", "atoms_like_it_with_itself": 1, "bond_lengths_ang": {"Si": [1.6], "species In": [2.08]}, "height_over_the_clean_face's_outermost_heavy_atom_ang": 0.0, "binding_energy_eV": {"r²SCAN": 534.29, "HSE06": 534.22, "PBEsol": 534.39}, "in_r²SCAN": {"bader_charge_without_and_with_the_hole_e": [-1.49, -0.89], "correction_for_the_hole's_images_already_included_eV": 2.63}}], "agreement_of_the_functionals": {"shifts_whose_sign_they_agree_on": 2, "shifts_whose_sign_they_disagree_on": 0, "their_mean_span": "0.10 eV, or 11% of the shifts' mean size"}, "clean_face's_top_atoms'_binding_energies_in_r²SCAN_eV": ["O bonded to H and Si, 0.0 Å deep: 536.54"], "structure": {"about": "In Å, with z along the outward normal. The atoms with lines are numbered, and the rest of the species and the slab's nearest atoms follow.", "cell_ang": [[11.067, 0.0, 0.0], [0.0, 11.067, 0.0], [0.0, 0.0, 24.0]], "atoms": ["In1 0.00 0.00 0.00", "C2 -1.19 1.55 0.85", "O3 -1.24 -1.13 -1.22", "H -1.46 2.27 0.07", "H -0.65 2.07 1.64", "H -2.09 1.10 1.25", "C 1.73 -1.25 0.14", "H 1.50 -2.11 0.77", "H 1.94 -1.59 -0.87", "H 2.58 -0.71 0.55", "Si -1.71 -0.80 -2.72", "H 4.05 -1.67 -0.71", "O -1.18 4.25 -1.35", "H 1.35 1.64 -1.37", "O 4.61 -1.14 -1.29", "H 1.61 -4.35 -1.35", "H -0.65 4.94 -0.94", "H -3.91 1.35 -1.40", "Ge 0.06 0.13 -4.05", "Si -0.73 3.79 -2.88", "Ge -3.46 0.94 -2.81", "Ge -2.60 -2.60 -4.04", "Ge 3.03 -2.74 -3.96", "Si 4.90 -1.74 -2.81"]}, "run_times": ["the ground state of a slab in VASP, in PBEsol and then r²SCAN, with its answer to a field (92 atoms): 1,246 s on 16 vCPUs (Intel Xeon).", "the ground state of a slab in VASP, in PBEsol and then r²SCAN and then HSE06 (92 atoms): 1,606 s on 16 vCPUs (Intel Xeon).", "a core hole of a slab in VASP, in PBEsol and then r²SCAN, 3 runs (92 atoms): 427 to 520 s each on 16 vCPUs (AMD EPYC, Intel Xeon).", "a core hole of a slab in VASP, in PBEsol and then r²SCAN and then HSE06, 3 runs (92 atoms): 809 to 978 s each on 16 vCPUs (AMD EPYC, Intel Xeon)."]}